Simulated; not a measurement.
{"formula": "Mg4Cu2Ga3", "space_group": "C2/m", "property": "electric field gradients and quadrupole couplings", "method": {"name": "r²SCAN", "program": "dft", "known_error": "In our tests on 74 crystals, 83 quadrupole couplings of various elements lay typically 10% from the measured ones, and within 25% four times in five, though small ones can be far off."}, "notes": ["The gradients are for atoms at rest. Vzz is the tensor's principal value of largest size. A coupling is the size of eQVzz/h, for the isotope's tabulated quadrupole moment Q (Stone, IAEA, INDC(NDS)-0833, 2021). A site's number counts its element's sites in the structure's order."], "caution": "Some of these results are doubtful; see the notes after them.", "values": {"sites": {"Mg1": {"Vzz_1e21_V_per_m2": -0.65, "asymmetry": 0.76, "isotope": "25Mg", "quadrupole_coupling_size_MHz": 3.14, "highest_NQR_line_MHz": 0.865}, "Mg2": {"Vzz_1e21_V_per_m2": -1.34, "asymmetry": 0.45, "isotope": "25Mg", "quadrupole_coupling_size_MHz": 6.47, "highest_NQR_line_MHz": 1.87}, "Cu": {"Vzz_1e21_V_per_m2": 1.61, "asymmetry": 0.4, "Vzz_axis": "at 81° to its shortest bond (to Ga)", "isotope": "63Cu", "quadrupole_coupling_size_MHz": 8.54, "highest_NQR_line_MHz": 4.38}, "Ga1": {"Vzz_1e21_V_per_m2": 9.35, "asymmetry": 0.82, "isotope": "69Ga", "quadrupole_coupling_size_MHz": 38.7, "highest_NQR_line_MHz": 21.4}, "Ga2": {"Vzz_1e21_V_per_m2": 5.48, "asymmetry": 0.78, "isotope": "69Ga", "quadrupole_coupling_size_MHz": 22.6, "highest_NQR_line_MHz": 12.4}}}, "structure": {"cell": {"a": 13.715, "b": 4.193, "c": 5.46, "beta": 93.8}, "sites": [["Mg", "4i", 0.2197, 0, 0.1829], ["Mg", "4i", 0.41, 0, 0.6292], ["Cu", "4i", 0.4138, 0, 0.1195], ["Ga", "2a", 0, 0, 0], ["Ga", "4i", 0.1456, 0, 0.6784]], "relaxed_in": "r²SCAN", "starting_structure": "a calculated one from the Alexandria database"}, "ground_state": {"method": "r²SCAN", "program": "dft", "energy_above_hull_meV_per_atom": 78, "magnetic_order": "none"}, "notes_on_the_results": {"notes": ["By Löwdin's projections, Cu's d orbitals hold 9.75 electrons, and dxy + dx²−y² − (dxz + dyz)/2 − dz² is −0.06, with z along the axis of Vzz. These counts move charge from anions to cations, so they compare only between sites with like neighbours, and to about 0.03 electron. A positive imbalance makes Vzz more positive, but uneven p orbitals, which aren't counted, often outweigh it.", "At Mg1, Mg2, Ga1 and Ga2, a coarser mesh of k-points may change the gradient by up to a quarter, or by 0.04 × 10²¹ V/m² where it is small.", "Where the asymmetry is near 1, Vzz's sign and axis say little."]}, "run_times": {"this_property": ["r²SCAN single point with electric field gradients, 2 runs (9 atoms): 22 s (1,200 k-points) and 45 s (2,880 k-points) on 16 vCPUs.", "r²SCAN single point (9 atoms, 576 k-points): 13 s on 16 vCPUs (AMD EPYC).", "Together these used 21 vCPU-minutes."]}}